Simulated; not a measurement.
{"formula": "Co23B6", "space_group": "Fm-3m", "property": "magnetic ground state among collinear orders", "method": {"name": "r²SCAN", "program": "dft", "known_error": "On metals of V to Ni other than oxides and halides in our tests, it told rightly whether a magnet has a net moment or is an antiferromagnet in 82 of 96, made strong magnets' net moments 14% too large on average, and gave moments to 13 of 22 that have no magnetic order."}, "notes": ["The moments are spins alone, and a site's is that within a sphere whose radius is about 0.4 of its atom's shortest bond.", "A label such as Co1 counts that element's sites, in the structure's order.", "Moments that are too large can reverse the polarisation's sign, as they do in iron.", "r²SCAN puts the magnetic metals Cr, Fe and Co too low in energy beside many of their compounds, so one that has been made can seem unstable, most of all where that element is among its competing phases.", "In our tests r²SCAN made most magnetic metals' net moments too large, a few by over half. A weak moment can be several times too large, and even a large one may not be real."], "caution": "Some of these results are doubtful; see the notes after them.", "values": {"magnetic_order": "ferromagnetic", "kind_of_order_is_decided_in_this_method": true, "net_moment_μB_per_formula_unit": 34.59, "magnetisation_T": 1.44, "site_moments_μB": {"Co1": 2.09, "Co2": 2.23, "Co3": 1.36, "Co4": 1.64, "B": -0.11}, "spin_polarisation_at_fermi_level_percent": -54, "list_of_orders": [{"order": "parallel spins", "energy_meV_per_magnetic_atom": 0}, {"order": "spins opposed in none of the Co4–Co4 pairs at 2.33 Å, none of the Co2–Co3 pairs at 2.33 Å, all of the Co1–Co4 pairs at 2.50 Å and none of the Co3–Co4 pairs at 2.56 Å", "energy_meV_per_magnetic_atom": 24}, {"order": "spins opposed in none of the Co4–Co4 pairs at 2.33 Å, none of the Co2–Co3 pairs at 2.33 Å, none of the Co1–Co4 pairs at 2.50 Å and all of the Co3–Co4 pairs at 2.56 Å", "energy_meV_per_magnetic_atom": 91}, {"order": "spins opposed in all of the Co4–Co4 pairs at 2.33 Å, none of the Co2–Co3 pairs at 2.33 Å, half of the Co1–Co4 pairs at 2.50 Å and half of the Co3–Co4 pairs at 2.56 Å (0.6 to 2.3 μB on Co)", "energy_meV_per_magnetic_atom": 193}]}, "structure": {"cell": {"a": 10.373}, "sites": [["Co", "4a", 0, 0, 0], ["Co", "8c", 0.25, 0.25, 0.25], ["Co", "32f", 0.3798, 0.3798, 0.3798], ["Co", "48h", 0, 0.1706, 0.1706], ["B", "24e", 0.2759, 0, 0]], "relaxed_in": "r²SCAN", "starting_structure": "a measured one from the Crystallography Open Database"}, "ground_state": {"method": "r²SCAN", "program": "dft", "energy_above_hull_meV_per_atom": 34}, "notes_on_the_results": {"notes": ["By their coarse meshes of k-points, the list's energies can be several meV off.", "The polarisation is averaged over about 0.1 eV, and is negative since it favours the minority spin.", "This is the lowest state found from 11 collinear starts. The list's distances and energies, per Co, are from rougher runs with fewer k-points, on the structure relaxed from parallel spins. With the two compared states relaxed and with the full k-points, the best other state lies 23 meV per Co higher. The list leaves out further states, from +116 up."]}}